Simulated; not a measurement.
{"formula": "Zr3O3N2", "space_group": "Cm", "property": "point defect", "of": {"defect": "V on Zr's site", "site": ["Zr", "2a", 0.665, 0, 0.1903]}, "method": {"name": "HSE06 supercell at one k-point, with the atoms held where r²SCAN left them after a search in PBEsol, and corrected for its size", "program": "VASP 6.6.1, with our DFT code for the band gap and the permittivities, and pydefect 0.10.1 for the correction", "known_error": "Twelve levels of V to Ni in five semiconductors, none an oxide or halide, lay 0.2 eV too near the valence band on average and up to 0.75."}, "notes": ["VASP then ran HSE06 on five of the defect's structures and on the perfect cell, with the atoms held. Those are the states that were stable in r²SCAN or might become so, with any other spin that lay lowest in PBEsol but that neither of the two could hold, and the hybrid hasn't tested any other charge. The valence-band top is the perfect cell's highest level, moved by r²SCAN's step from its k-point to the true top, and the gap of 3.9 eV is HSE06's by our DFT code.", "Where V has a partly filled d or f shell, its levels are less sure, since its structures and spins come from semilocal functionals, and a hybrid too can misplace such a shell.", "Only the nearest neighbours are listed, so longer bonds may be left out.", "The remaining notes are on the crystal's structure and ground state.", "The gap in r²SCAN is typically 20 to 30% too narrow, by our tests."], "caution": "Some of these results are doubtful; see the notes after them.", "structure": {"cell": {"a": 10.599, "b": 4.053, "c": 10.655, "beta": 90.39}, "sites": [["Zr", "2a", 0, 0, 0], ["Zr", "2a", 0.0025, 0, 0.3707], ["Zr", "2a", 0.0473, 0, 0.6823], ["Zr", "2a", 0.665, 0, 0.1903], ["Zr", "2a", 0.7147, 0, 0.4939], ["Zr", "2a", 0.7173, 0, 0.8711], ["O", "2a", 0.5504, 0, 0.0058], ["O", "2a", 0.6104, 0, 0.6866], ["O", "2a", 0.8093, 0, 0.046], ["O", "2a", 0.8124, 0, 0.3187], ["O", "2a", 0.8975, 0, 0.8155], ["O", "2a", 0.9018, 0, 0.5503], ["N", "2a", 0.0934, 0, 0.1785], ["N", "2a", 0.1531, 0, 0.8607], ["N", "2a", 0.1578, 0, 0.516], ["N", "2a", 0.5596, 0, 0.3595]], "relaxed_in": "r²SCAN", "starting_structure": "a calculated one from the Materials Project"}, "values": {"host_band_gap_eV": 3.88, "stable_charges": [1, 0, -1, -2], "transition_levels": [{"charges": "+1/0", "above_valence_band_eV": 1.54, "below_conduction_band_eV": 2.34}, {"charges": "0/-1", "above_valence_band_eV": 1.97, "below_conduction_band_eV": 1.91}, {"charges": "-1/-2", "above_valence_band_eV": 3.47, "below_conduction_band_eV": 0.41}]}, "ground_state": {"method": "r²SCAN", "program": "our DFT code", "energy_above_hull_meV_per_atom": 3, "magnetic_order": "none"}, "notes_on_the_results": {"notes": ["Charges from +1 to −3 were calculated, in a supercell of 80 atoms whose images lie 10.6 Å apart. There, at one mean-value k-point, away from Γ, VASP relaxed 29 defect structures with PBEsol, and then, with r²SCAN, the best at each charge that the defect held. A relaxation stops, often at its first step in the second functional, once it is predicted to gain under 4 meV more in the first or 8 meV in the second, and that gain is counted. One that runs out of steps may have up to 50 meV left. The size correction (after Kumagai and Oba) uses a static permittivity of 13 to 25 by axis. Of three sites it is on the one that is lowest at a charge of +1, by 0.14 and 0.27 eV in PBEsol. Its other charges were started only there, and on another site its levels may differ. Of the six sites that Zr has, only three were calculated.", "As the Fermi level rises through the gap, the defect's charge goes from +1 to 0, then −1, then −2. (+1/0) lies 1.54 eV above the valence-band top and 2.34 eV below the conduction-band bottom. (0/−1) lies 1.97 eV above the valence-band top and 1.91 eV below the conduction-band bottom. (−1/−2) lies 3.47 eV above the valence-band top and 0.41 eV below the conduction-band bottom.", "Counting from the valence-band top, the study from r²SCAN's energies, in the same gap, has (+1/0) at 1.94 eV; (0/−1) at 2.29 eV; (−1/−2) at 3.44 eV.", "At a charge of +1, it has 3 N at 1.77 to 1.94 Å and 1 O at 1.82 Å, where Zr had 3 O at 2.07 to 2.30 Å and 3 N at 2.13 to 2.17 Å (of which 2 O are now 2.53 to 2.60 Å away), and lies 0.3 Å off the site. At a charge of 0, with one unpaired electron and 91% of the atoms' spin on one V, it has 2 O at 1.90 to 2.24 Å and 3 N at 1.90 to 2.14 Å, where Zr had 3 O at 2.07 to 2.30 Å and 3 N at 2.13 to 2.17 Å (of which 1 O is now 2.56 Å away). At a charge of −1, with two unpaired electrons and 96% of the atoms' spin on one V, it has 3 O at 1.98 to 2.37 Å and 3 N at 2.13 Å, where Zr had 3 O at 2.07 to 2.30 Å and 3 N at 2.13 to 2.17 Å. At a charge of −2, with three unpaired electrons and 94% of the atoms' spin on one V, it has 3 O at 2.09 to 2.38 Å and 3 N at 2.17 to 2.23 Å, where Zr had 3 O at 2.07 to 2.30 Å and 3 N at 2.13 to 2.17 Å.", "In HSE06 some of the charge is in a band at a charge of −3, so that state is left out.", "HSE06 often makes so wide a gap too narrow, by a few tenths of an eV or, in the widest, by over 2 eV, so levels may lie further from one edge or both than is given, and one just inside the true gap may be missed."]}, "run_times": {"this_property": ["Our DFT code, r²SCAN single point (16 atoms, 48 k-points): 8 s on 4 vCPUs (AMD EPYC).", "Our DFT code, HSE06 single point with band energies (16 atoms, 24 k-points, bands at 4 k-points): 72 s on 16 vCPUs (AMD EPYC).", "Our DFT code, r²SCAN single point with band energies (16 atoms, 98 k-points, bands at 4 k-points): 15 s on 4 vCPUs (AMD EPYC).", "Our DFT code, r²SCAN DFPT Γ-point phonons, permittivity and Born charges with their ground state (16 atoms, 48 k-points, further k-points of its own for the field's response): 48 s on 16 vCPUs (AMD EPYC).", "pydefect, finite-size charge corrections, 34 runs: 2 to 6 s each on 4 vCPUs, summing to 1.8 min.", "Its runs, timed or not, include those on the perfect crystal, and the semilocal search for the defect's structures."]}}